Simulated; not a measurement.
{"formula": "Ba5Pd2Au5", "space_group": "C2/m", "property": "plasma frequency and Fermi velocity", "method": {"name": "r²SCAN", "program": "The DFT code and BoltzTraP2 26.3.1", "known_error": "In our tests on 28 metals, its plasma frequencies missed the measured ones by 13% in the median and were mostly too high, most of all in the magnets Fe and FeSn, at 1.7 and 2.6 times the measured."}, "notes": ["BoltzTraP2 interpolated the bands from 1224 irreducible k-points. The sums over the Fermi surface are at 300 K, without spin–orbit coupling. The plasma frequency is Drude's, unscreened. All electrons are taken to have one mean free path λ, which isn't calculated. Correlations that make electrons heavier are left out."], "values": {"plasma_frequency_eV": 2.51, "rms_fermi_velocity_1e5_m_per_s": 3.74, "resistivity_times_mean_free_path_1e-16_ohm_m2": 33.1, "lowest_plasma_frequency_eV": 2.28, "highest_plasma_frequency_eV": 2.74, "resistivity_times_mean_free_path_along_best_axis_1e-16_ohm_m2": 29.1, "resistivity_times_mean_free_path_along_worst_axis_1e-16_ohm_m2": 41.5}, "structure": {"cell": {"a": 16.829, "b": 4.536, "c": 12.626, "beta": 131.14}, "sites": [["Ba", "2a", 0, 0, 0], ["Ba", "4i", 0.3042, 0, 0.4141], ["Ba", "4i", 0.3799, 0, 0.182], ["Pd", "4i", 0.3872, 0, 0.7407], ["Au", "2c", 0, 0, 0.5], ["Au", "4i", 0.0637, 0, 0.3319], ["Au", "4i", 0.2938, 0, 0.8564]], "relaxed_in": "r²SCAN", "starting_structure": "a calculated one from the Alexandria database"}, "ground_state": {"method": "r²SCAN", "program": "dft", "energy_above_hull_meV_per_atom": 23, "magnetic_order": "none"}, "notes_on_the_results": {"notes": ["The plasma frequency is 2.74 eV at 6° from [10−1], 2.47 along b and 2.28 at 16° from [101], with a root mean square of 2.51. On their own k-mesh, these sums have 0.52 states per eV and atom at the Fermi level.", "The resistivity times λ is 29.1 × 10⁻¹⁶ Ω m² at 19° from c, 30.9 along b and 41.5 at 19° from the normal to the bc plane, with a harmonic mean of 33.1."]}, "run_times": {"this_property": ["r²SCAN single point with band energies, 8 runs (12 atoms, 135 k-points): from 19 s (bands at 69 k-points) to 45 s (bands at 612 k-points) on 16 vCPUs (AMD EPYC), summing to 4.6 min.", "BoltzTraP2, band interpolation and Boltzmann transport, 4 runs (12 atoms, 6 bands): from 3 s (69 irreducible k-points) to 8 s (1,224 irreducible k-points) on 4 vCPUs (AMD EPYC), summing to 18 s.", "Together these used 75 vCPU-minutes."]}}